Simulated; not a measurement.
{"solid": "Mo3Al", "about": "A crystal that was tested as a rival to conductors in their atomic layer deposition. It may be unstable, or no solid at these temperatures. It was relaxed from a database's structure, with no shaking. No other forms were searched, so this needn't be the lowest or the usual one.", "method": "Plane-wave PAW DFT, with no Hubbard U or spin–orbit coupling. rev-vdW-DF2 made the structures, and the other functionals are single points on those. Each energy had a search for lower electronic states, and is extrapolated to no smearing. optB88-vdW is close kin to rev-vdW-DF2, so their agreement shows little, and RPBE has no dispersion, which leaves layered and molecular crystals strained or unbound. Every functional's thermal terms come from rev-vdW-DF2's harmonic phonons (by phonopy), at a fixed volume, with no electronic, magnetic or configurational entropy. Melting, sublimation and other changes of phase are ignored.", "lab_check": "Against 26 measured enthalpies of formation of silicides and aluminides, the mean absolute error was 0.032 eV an atom (5.9% of the mean size) in rev-vdW-DF2, 0.046 (8.6%) in r²SCAN+rVV10, 0.049 (9.1%) in optB88-vdW and 0.026 (4.8%) in RPBE. In rev-vdW-DF2, 226 differences between them of over 0.1 eV an atom (0.29 on average) were 15% off, and 100% had the right sign. So rev-vdW-DF2 met our pass mark (0.07 eV an atom and 15%, with differences under 50% off and 85% right in sign). Other solids weren't checked.", "formation_in_eV_an_atom": {"from": "solid Mo and solid Al", "static_energy": {"rev-vdW-DF2": -0.231, "r²SCAN+rVV10": -0.254, "optB88-vdW": -0.232, "RPBE": -0.234}, "agreement_on_that": "The methods agree on the sign, and range over 0.02 eV an atom, or 10% of their mean.", "enthalpy_at_298_K": {"rev-vdW-DF2": -0.229, "r²SCAN+rVV10": -0.252, "optB88-vdW": -0.23, "RPBE": -0.232}, "free_energy_at_200_°C": {"rev-vdW-DF2": -0.214, "r²SCAN+rVV10": -0.237, "optB88-vdW": -0.215, "RPBE": -0.217}, "free_energy_at_300_°C": {"rev-vdW-DF2": -0.21, "r²SCAN+rVV10": -0.233, "optB88-vdW": -0.212, "RPBE": -0.214}, "free_energy_at_400_°C": {"rev-vdW-DF2": -0.207, "r²SCAN+rVV10": -0.23, "optB88-vdW": -0.208, "RPBE": -0.21}}, "in_rev-vdW-DF2": {"space_group": "Pm-3n (223)", "volume_in_Å³_an_atom": 15.15, "shortest_distances_in_Å": {"Al–Mo": 2.766, "Mo–Mo": 2.474}, "structure": {"cell": {"a_Å": 4.948, "b_Å": 4.948, "c_Å": 4.948, "alpha": 90.0, "beta": 90.0, "gamma": 90.0}, "fractional_positions": "Al 0.0000 0.0000 0.0000; Al 0.5000 0.5000 0.5000; Mo 0.2500 0.0000 0.5000; Mo 0.7500 0.0000 0.5000; Mo 0.0000 0.5000 0.2500; Mo 0.0000 0.5000 0.7500; Mo 0.5000 0.7500 0.0000; Mo 0.5000 0.2500 0.0000"}, "phonons": {"atoms_in_the_supercell": 32, "highest_in_cm⁻¹_with_no_LO–TO_splitting": 346, "zero_point_energy_in_eV_an_atom": 0.042, "entropy_at_298_K_in_J/K_a_mole_of_formula_units": 102.0}}, "run_times": ["rev-vdW-DF2 relaxation of a crystal (8 atoms): 5 s on 16 vCPUs (AMD EPYC).", "rev-vdW-DF2 single point, with a search for lower electronic states (8 atoms): 11 s on 16 vCPUs (AMD EPYC).", "r²SCAN+rVV10 single point, with a search for lower electronic states (8 atoms): 23 s on 16 vCPUs (AMD EPYC).", "optB88-vdW single point, with a search for lower electronic states (8 atoms): 19 s on 16 vCPUs (AMD EPYC).", "RPBE single point, with a search for lower electronic states (8 atoms): 10 s on 16 vCPUs (AMD EPYC).", "rev-vdW-DF2 forces for phonopy's finite displacements, in the DFT code (32 atoms): 21 s on 16 vCPUs (AMD EPYC)."]}